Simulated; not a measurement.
{"pair": "Lu–Pb", "atomic_numbers": [71, 82], "series": ["Short-range repulsion between Lu and another atom", "Short-range repulsion between Pb and another atom"], "about": "The energy of two neutral atoms as they're pushed together, over that of the separate atoms in the same method. It sets how an ion scatters and slows in plasma etching, sputtering and implantation. Each value is that of the lowest electronic state found with the nuclei at rest. A real collision can be too fast to stay in that state, and can eject electrons, and in a solid the neighbours change the last few eV.", "method": "All-electron calculations in PySCF, spin-unrestricted, with scalar relativity (spin-free X2C), Gaussian nuclei, density fitting and no spin–orbit coupling. The basis is Dyall's uncontracted all-electron triple-zeta one, to which we added even-tempered diffuse functions, and d and f functions in its gaps. It has no counterpoise correction. Of the functionals, r²SCAN is the main one, and only ωB97M-V has a term for dispersion.", "search": "At each distance r²SCAN searched the spins and the numbers of filled σ, π, δ and φ orbitals, in the like double-zeta basis, with real orbitals and the symmetry C2v. It moved one electron at a time, tried the neighbouring distances' configurations and orbitals, and tried opposite spins on the two atoms. The other methods ranked up to twelve of its configurations within 2 eV of its lowest, in that basis. Its own lowest few and each of theirs were then run in the triple-zeta basis, where each method gives its lowest. They all start from r²SCAN's orbitals, so they can miss a state that it puts higher or lacks, as where Hartree–Fock would part the two spins further, or slide into another of the same symmetry. No solution's stability was tested, so one may be a saddle point, and too high. For each free atom, up to eight within 2 eV were run in every method. A d-block atom was also run from every high-spin filling of its s and d orbitals, and of their hybrids. Under about 100 eV, Hartree–Fock then made a like search of its own for the pair, and gives the lower of its two results. MP2 and CCSD(T) weren't run on that search's states.", "correlated_methods": "CCSD(T) is unrestricted MP2 in the triple-zeta basis, plus the difference between CCSD(T) and MP2 in the double-zeta one, without its highest empty orbitals. For the pair it's the lowest over the configurations that are lowest in r²SCAN, ωB97M-V or MP2. A run with an amplitude over 0.6 has broken down, and isn't counted, for the pair or for an atom. CCSD(T) also needs the same Hartree–Fock determinant in both bases. So under 100 eV it isn't given where a jump in the difference between their MP2 correlation energies suggests otherwise, as at about 0.2% of points. MP2 and CCSD(T) correlate the outer 37 of the 153 electrons, and are given only at distances where a gap still lies between those and the rest. In MP2 tests of four heavy pairs that freeze shallow shells, that raised the repulsion by up to 4% at 20 to 110 eV, and by up to 16% at a few eV.", "formulas": "ZBL, Kr–C and Molière aren't calculations of this pair. They're the general screened Coulomb formulas that simulators of sputtering and implantation use, with the last two on Firsov's screening length, as in SDTrimSP's manual (Mutzke et al., report IPP 2019-02).", "numerical_checks": "A sample of 89 pairs was searched again, about twice as widely. Atoms with open d shells are the hardest to search, and there is one such atom in 39 of those pairs, and two in 14. Of the sample's 1845 distances, the second search was over 0.05 eV lower at 5 (at worst by 0.08 eV, for Mg–La at 2.2 Å, or 4% of its energy of 2.11 eV), and the first at 4 (at worst by 0.12 eV, for Br–Zr at 2 Å, or 7.1% of its energy of -1.67 eV). At 24 test geometries of 12 pairs, a much finer grid, exact integrals on the same density, and dropping fewer nearly dependent functions each moved r²SCAN's repulsion by at most 0.004 eV, and at most 0.7%.", "lab_check": "This sort of pair hasn't been checked against measurements, which we have only for pairs of noble gases. Pairs of noble gases missed our check against 26 curves of 14 pairs, which were fitted to the scattering of fast beams between 1954 and 1974, and mostly come from one review (Leonas, Sov. Phys. Usp. 15, 266 (1973)). At the middles of those curves, from 0.4 to 78 eV, r²SCAN's closest approach is off by a mean 5.4% (the mark was 5%, the signed mean is +3.7% and the worst 13%), CCSD(T)'s by 5.4% and the ZBL formula's by 9.7%. In its changes between pairs, of a mean 0.61 Å, r²SCAN is off by 21% (the mark was a third), with the right sign in 219 of the 222 over 0.1 Å.", "doubts": ["All the methods lack spin–orbit coupling, which is strong in Pb. In rough tests of six pairs with W, Pt, Pb or Bi (smeared r²SCAN without spin, in the double-zeta basis), it raised the repulsion by 8 to 48% at 2 to 5 eV, and moved it by up to 5% near 35 eV, and by at most 0.6% over 200 eV. So the last few eV are probably too low, and the free atom's spin needn't be the real one's."], "free_atoms_in_r²SCAN": {"Lu": {"spin": 1, "highest_filled_level_eV": -2.62}, "Pb": {"spin": 2, "highest_filled_level_eV": -4.2}}, "energies_eV": [{"distance_Å": 0.45, "r²SCAN": 7710.9, "LDA": 7692.4, "PBE0": 7704.9, "ωB97M-V": 7709.9, "Hartree–Fock": 7712.7, "ZBL": 8946.4, "Kr–C": 7323.2, "Molière": 9405.1}, {"distance_Å": 0.5, "r²SCAN": 5405.8, "LDA": 5390.8, "PBE0": 5401.3, "ωB97M-V": 5405.6, "Hartree–Fock": 5407.2, "ZBL": 6405.0, "Kr–C": 5156.7, "Molière": 6807.5}, {"distance_Å": 0.6, "r²SCAN": 2760.7, "LDA": 2751.2, "PBE0": 2758.1, "ωB97M-V": 2761.1, "Hartree–Fock": 2759.9, "ZBL": 3461.4, "Kr–C": 2697.6, "Molière": 3678.9}, {"distance_Å": 0.7, "r²SCAN": 1526.6, "LDA": 1519.2, "PBE0": 1525.0, "ωB97M-V": 1527.2, "Hartree–Fock": 1527.6, "ZBL": 1972.7, "Kr–C": 1487.4, "Molière": 2047.6}, {"distance_Å": 0.8, "r²SCAN": 883.2, "LDA": 877.5, "PBE0": 882.5, "ωB97M-V": 884.3, "Hartree–Fock": 886.0, "ZBL": 1170.3, "Kr–C": 850.6, "Molière": 1163.8}, {"distance_Å": 0.9, "r²SCAN": 529.9, "LDA": 525.4, "PBE0": 529.8, "ωB97M-V": 531.2, "Hartree–Fock": 533.8, "ZBL": 717.2, "Kr–C": 499.1, "Molière": 672.0}, {"distance_Å": 1.0, "r²SCAN": 329.4, "LDA": 325.8, "PBE0": 329.6, "ωB97M-V": 330.8, "Hartree–Fock": 333.9, "MP2": 328.0, "CCSD(T)": 330.2, "ZBL": 451.9, "Kr–C": 298.4, "Molière": 392.9}, {"distance_Å": 1.1, "r²SCAN": 211.3, "LDA": 208.2, "PBE0": 211.6, "ωB97M-V": 212.5, "Hartree–Fock": 215.9, "MP2": 210.2, "CCSD(T)": 212.3, "ZBL": 291.8, "Kr–C": 180.9, "Molière": 232.1}, {"distance_Å": 1.2, "r²SCAN": 138.8, "LDA": 136.1, "PBE0": 139.2, "ωB97M-V": 139.9, "Hartree–Fock": 143.3, "MP2": 138.0, "CCSD(T)": 139.9, "ZBL": 192.6, "Kr–C": 110.8, "Molière": 138.2}, {"distance_Å": 1.3, "r²SCAN": 92.47, "LDA": 89.75, "PBE0": 92.73, "ωB97M-V": 93.36, "Hartree–Fock": 96.66, "MP2": 91.73, "CCSD(T)": 93.31, "ZBL": 129.7, "Kr–C": 68.43, "Molière": 82.87}, {"distance_Å": 1.4, "r²SCAN": 61.84, "LDA": 59.42, "PBE0": 62.12, "ωB97M-V": 62.65, "Hartree–Fock": 65.82, "MP2": 61.22, "CCSD(T)": 62.63, "ZBL": 88.94, "Kr–C": 42.56, "Molière": 49.99}, {"distance_Å": 1.5, "r²SCAN": 41.4, "LDA": 39.27, "PBE0": 41.69, "ωB97M-V": 42.14, "Hartree–Fock": 45.12, "MP2": 40.83, "CCSD(T)": 42.09, "ZBL": 61.96, "Kr–C": 26.61, "Molière": 30.31}, {"distance_Å": 1.6, "r²SCAN": 27.64, "LDA": 25.77, "PBE0": 27.93, "ωB97M-V": 28.32, "Hartree–Fock": 31.08, "MP2": 27.11, "CCSD(T)": 28.23, "ZBL": 43.78, "Kr–C": 16.72, "Molière": 18.46}, {"distance_Å": 1.8, "r²SCAN": 11.95, "LDA": 10.48, "PBE0": 12.22, "ωB97M-V": 12.53, "Hartree–Fock": 14.87, "MP2": 11.53, "CCSD(T)": 12.37, "ZBL": 22.65, "Kr–C": 6.681, "Molière": 6.926}, {"distance_Å": 2.0, "r²SCAN": 4.649, "LDA": 3.31, "PBE0": 4.831, "ωB97M-V": 5.009, "Hartree–Fock": 7.144, "MP2": 4.294, "CCSD(T)": 4.819, "ZBL": 12.16, "Kr–C": 2.703, "Molière": 2.631}, {"distance_Å": 2.2, "r²SCAN": 0.857, "LDA": -0.272, "PBE0": 0.995, "ωB97M-V": 1.207, "Hartree–Fock": 2.967, "MP2": 0.849, "CCSD(T)": 0.999, "ZBL": 6.712, "Kr–C": 1.105, "Molière": 1.009}, {"distance_Å": 2.4, "r²SCAN": -0.944, "LDA": -1.914, "PBE0": -0.834, "ωB97M-V": -0.587, "Hartree–Fock": 0.422, "MP2": -0.742, "CCSD(T)": -0.823, "ZBL": 3.778, "Kr–C": 0.455, "Molière": 0.391}, {"distance_Å": 2.6, "r²SCAN": -1.712, "LDA": -2.525, "PBE0": -1.699, "ωB97M-V": -1.51, "Hartree–Fock": -0.902, "MP2": -1.738, "CCSD(T)": -1.699, "ZBL": 2.158, "Kr–C": 0.189, "Molière": 0.152}], "closest_approach": {"about": "The turning point of a head-on collision with that energy in the centre-of-mass frame, by interpolating each method's energies.", "values": [{"energy_eV": 1, "distance_Å": {"r²SCAN": 2.189, "LDA": 2.111, "PBE0": 2.2, "ωB97M-V": 2.217, "Hartree–Fock": 2.343, "MP2": 2.187, "CCSD(T)": 2.2, "ZBL": 2.881, "Kr–C": 2.222, "Molière": 2.202}, "formulas'_errors_in_%_of_r²SCAN's_distance": {"ZBL": 31.6, "Kr–C": 1.5, "Molière": 0.6}, "of_the_methods_but_Hartree–Fock": {"spread_in_%_of_r²SCAN's_distance": 4.9, "against_ZBL": "all stop the atoms closer together"}}, {"energy_eV": 3, "distance_Å": {"r²SCAN": 2.071, "LDA": 2.013, "PBE0": 2.078, "ωB97M-V": 2.088, "Hartree–Fock": 2.198, "MP2": 2.059, "CCSD(T)": 2.078, "ZBL": 2.482, "Kr–C": 1.977, "Molière": 1.973}, "formulas'_errors_in_%_of_r²SCAN's_distance": {"ZBL": 19.9, "Kr–C": -4.5, "Molière": -4.7}, "of_the_methods_but_Hartree–Fock": {"spread_in_%_of_r²SCAN's_distance": 3.6, "against_ZBL": "all stop the atoms closer together"}}, {"energy_eV": 10, "distance_Å": {"r²SCAN": 1.841, "LDA": 1.81, "PBE0": 1.847, "ωB97M-V": 1.853, "Hartree–Fock": 1.91, "MP2": 1.832, "CCSD(T)": 1.849, "ZBL": 2.065, "Kr–C": 1.712, "Molière": 1.725}, "formulas'_errors_in_%_of_r²SCAN's_distance": {"ZBL": 12.2, "Kr–C": -7.0, "Molière": -6.3}, "of_the_methods_but_Hartree–Fock": {"spread_in_%_of_r²SCAN's_distance": 2.3, "against_ZBL": "all stop the atoms closer together"}}, {"energy_eV": 30, "distance_Å": {"r²SCAN": 1.58, "LDA": 1.564, "PBE0": 1.582, "ωB97M-V": 1.586, "Hartree–Fock": 1.609, "MP2": 1.575, "CCSD(T)": 1.585, "ZBL": 1.713, "Kr–C": 1.474, "Molière": 1.502}, "formulas'_errors_in_%_of_r²SCAN's_distance": {"ZBL": 8.4, "Kr–C": -6.7, "Molière": -4.9}, "of_the_methods_but_Hartree–Fock": {"spread_in_%_of_r²SCAN's_distance": 1.4, "against_ZBL": "all stop the atoms closer together"}}, {"energy_eV": 100, "distance_Å": {"r²SCAN": 1.281, "LDA": 1.274, "PBE0": 1.281, "ωB97M-V": 1.283, "Hartree–Fock": 1.291, "MP2": 1.279, "CCSD(T)": 1.283, "ZBL": 1.368, "Kr–C": 1.221, "Molière": 1.263}, "formulas'_errors_in_%_of_r²SCAN's_distance": {"ZBL": 6.9, "Kr–C": -4.6, "Molière": -1.4}, "of_the_methods_but_Hartree–Fock": {"spread_in_%_of_r²SCAN's_distance": 0.7, "against_ZBL": "all stop the atoms closer together"}}, {"energy_eV": 300, "distance_Å": {"r²SCAN": 1.021, "LDA": 1.018, "PBE0": 1.021, "ωB97M-V": 1.022, "Hartree–Fock": 1.024, "MP2": 1.02, "CCSD(T)": 1.021, "ZBL": 1.093, "Kr–C": 0.999, "Molière": 1.051}, "formulas'_errors_in_%_of_r²SCAN's_distance": {"ZBL": 7.1, "Kr–C": -2.1, "Molière": 3.0}, "of_the_methods_but_Hartree–Fock": {"spread_in_%_of_r²SCAN's_distance": 0.3, "against_ZBL": "all stop the atoms closer together"}}, {"energy_eV": 1000, "distance_Å": {"r²SCAN": 0.777, "LDA": 0.776, "PBE0": 0.776, "ωB97M-V": 0.777, "Hartree–Fock": 0.777, "ZBL": 0.831, "Kr–C": 0.77, "Molière": 0.827}, "formulas'_errors_in_%_of_r²SCAN's_distance": {"ZBL": 7.1, "Kr–C": -0.8, "Molière": 6.5}, "of_the_methods_but_Hartree–Fock": {"spread_in_%_of_r²SCAN's_distance": 0.2, "against_ZBL": "all stop the atoms closer together"}}, {"energy_eV": 3000, "distance_Å": {"r²SCAN": 0.587, "LDA": 0.586, "PBE0": 0.587, "ωB97M-V": 0.587, "Hartree–Fock": 0.587, "ZBL": 0.625, "Kr–C": 0.583, "Molière": 0.634}, "formulas'_errors_in_%_of_r²SCAN's_distance": {"ZBL": 6.4, "Kr–C": -0.7, "Molière": 8.1}, "of_the_methods_but_Hartree–Fock": {"spread_in_%_of_r²SCAN's_distance": 0.1, "against_ZBL": "all stop the atoms closer together"}}]}, "momentum_transfer_cross_section": {"about": "The classical scattering integral of 1 − cos θ over the impact area, at that energy in the centre-of-mass frame, by our own quadrature. A calculated curve counts only where it's positive, so the pair's attraction is left out. The nuclear stopping is the energy that the moving atom loses to one at rest, integrated over the impact area, and so is that area times half its loss in a head-on collision. It's for the elements' mean masses, and leaves out electronic stopping.", "values": [{"energy_eV": 100, "area_Å²": {"r²SCAN": 5.9, "LDA": 5.83, "PBE0": 5.91, "ωB97M-V": 5.92, "Hartree–Fock": 6.02, "MP2": 5.88, "CCSD(T)": 5.93, "ZBL": 6.71, "Kr–C": 5.23, "Molière": 5.54}, "formulas'_errors_in_%_of_r²SCAN's_area": {"ZBL": 13.7, "Kr–C": -11.3, "Molière": -6.2}, "nuclear_stopping": {"Lu on Pb": {"energy_in_the_laboratory_eV": 184, "eV_Å²": {"r²SCAN": 540.0, "ZBL": 614.0}}, "Pb on Lu": {"energy_in_the_laboratory_eV": 218, "eV_Å²": {"r²SCAN": 640.0, "ZBL": 727.0}}}}, {"energy_eV": 300, "area_Å²": {"r²SCAN": 3.82, "LDA": 3.8, "PBE0": 3.82, "ωB97M-V": 3.83, "Hartree–Fock": 3.85, "MP2": 3.81, "CCSD(T)": 3.83, "ZBL": 4.34, "Kr–C": 3.58, "Molière": 3.91}, "formulas'_errors_in_%_of_r²SCAN's_area": {"ZBL": 13.7, "Kr–C": -6.3, "Molière": 2.3}, "nuclear_stopping": {"Lu on Pb": {"energy_in_the_laboratory_eV": 553, "eV_Å²": {"r²SCAN": 1050.0, "ZBL": 1190.0}}, "Pb on Lu": {"energy_in_the_laboratory_eV": 655, "eV_Å²": {"r²SCAN": 1240.0, "ZBL": 1410.0}}}}, {"energy_eV": 1000, "area_Å²": {"r²SCAN": 2.24, "LDA": 2.24, "PBE0": 2.24, "ωB97M-V": 2.24, "Hartree–Fock": 2.25, "ZBL": 2.57, "Kr–C": 2.2, "Molière": 2.5}, "formulas'_errors_in_%_of_r²SCAN's_area": {"ZBL": 14.6, "Kr–C": -2.1, "Molière": 11.3}, "nuclear_stopping": {"Lu on Pb": {"energy_in_the_laboratory_eV": 1844, "eV_Å²": {"r²SCAN": 2050.0, "ZBL": 2350.0}}, "Pb on Lu": {"energy_in_the_laboratory_eV": 2184, "eV_Å²": {"r²SCAN": 2430.0, "ZBL": 2790.0}}}}, {"energy_eV": 3000, "area_Å²": {"r²SCAN": 1.31, "LDA": 1.31, "PBE0": 1.31, "ωB97M-V": 1.31, "Hartree–Fock": 1.31, "ZBL": 1.5, "Kr–C": 1.3, "Molière": 1.53}, "formulas'_errors_in_%_of_r²SCAN's_area": {"ZBL": 14.0, "Kr–C": -1.0, "Molière": 16.3}, "nuclear_stopping": {"Lu on Pb": {"energy_in_the_laboratory_eV": 5533, "eV_Å²": {"r²SCAN": 3610.0, "ZBL": 4110.0}}, "Pb on Lu": {"energy_in_the_laboratory_eV": 6553, "eV_Å²": {"r²SCAN": 4270.0, "ZBL": 4870.0}}}}]}, "electronic_states": {"about": "In r²SCAN. The screening is the energy as a share of the bare nuclei's repulsion. The spin is the excess of electrons with one spin over those with the other, or 2S. Where S² is well over S(S + 1), the determinant mixes several spin states, and its spin needn't be the true ground state's. Other methods' spins are given where their lowest configuration's differs. A dipole is positive if the second atom's end is. The next configuration's energy is over the lowest's, and is given only where one that was run lies within 1 eV. It has to differ in its numbers of σ, π, δ or φ electrons, or of doubly filled orbitals.", "values": [{"distance_Å": 0.45, "screening": 0.0414, "electrons": "50 σ, 64 π, 31 δ, 8 φ", "spin": 1, "S²": 0.76, "highest_filled_level_eV": -4.02, "dipole_D": -2.54, "next_configuration_eV": 0.1, "starts_tried": 18}, {"distance_Å": 0.5, "screening": 0.0322, "electrons": "51 σ, 64 π, 30 δ, 8 φ", "spin": 3, "S²": 3.76, "highest_filled_level_eV": -3.77, "dipole_D": -2.33, "starts_tried": 22}, {"distance_Å": 0.6, "screening": 0.0198, "electrons": "51 σ, 64 π, 30 δ, 8 φ", "spin": 3, "S²": 3.76, "highest_filled_level_eV": -3.84, "dipole_D": -3.68, "next_configuration_eV": 0.64, "starts_tried": 22}, {"distance_Å": 0.7, "screening": 0.0127, "electrons": "52 σ, 64 π, 29 δ, 8 φ", "spin": 1, "S²": 0.76, "highest_filled_level_eV": -4.92, "dipole_D": -6.71, "spin_in_other_methods": {"PBE0": 3, "Hartree–Fock": 3}, "next_configuration_eV": 0.04, "starts_tried": 19}, {"distance_Å": 0.8, "screening": 0.00843, "electrons": "52 σ, 64 π, 29 δ, 8 φ", "spin": 1, "S²": 0.75, "highest_filled_level_eV": -4.85, "dipole_D": -5.95, "spin_in_other_methods": {"PBE0": 3, "Hartree–Fock": 3}, "next_configuration_eV": 0.03, "starts_tried": 17}, {"distance_Å": 0.9, "screening": 0.00569, "electrons": "52 σ, 64 π, 29 δ, 8 φ", "spin": 1, "S²": 0.75, "highest_filled_level_eV": -4.73, "dipole_D": -5.94, "next_configuration_eV": 0.12, "starts_tried": 18}, {"distance_Å": 1.0, "screening": 0.00393, "electrons": "52 σ, 64 π, 29 δ, 8 φ", "spin": 1, "S²": 0.75, "highest_filled_level_eV": -4.57, "dipole_D": -6.22, "next_configuration_eV": 0.25, "starts_tried": 19}, {"distance_Å": 1.1, "screening": 0.00277, "electrons": "52 σ, 64 π, 29 δ, 8 φ", "spin": 1, "S²": 0.75, "highest_filled_level_eV": -4.4, "dipole_D": -6.6, "next_configuration_eV": 0.29, "starts_tried": 19}, {"distance_Å": 1.2, "screening": 0.00199, "electrons": "52 σ, 64 π, 29 δ, 8 φ", "spin": 1, "S²": 0.75, "highest_filled_level_eV": -4.23, "dipole_D": -6.89, "spin_in_other_methods": {"Hartree–Fock": 3}, "next_configuration_eV": 0.12, "starts_tried": 19}, {"distance_Å": 1.3, "screening": 0.00143, "electrons": "53 σ, 64 π, 28 δ, 8 φ", "spin": 1, "S²": 0.75, "highest_filled_level_eV": -4.86, "dipole_D": -4.1, "next_configuration_eV": 0.13, "starts_tried": 18}, {"distance_Å": 1.4, "screening": 0.00103, "electrons": "53 σ, 64 π, 28 δ, 8 φ", "spin": 1, "S²": 0.75, "highest_filled_level_eV": -4.77, "dipole_D": -4.19, "next_configuration_eV": 0.45, "starts_tried": 15}, {"distance_Å": 1.5, "screening": 0.000741, "electrons": "53 σ, 64 π, 28 δ, 8 φ", "spin": 1, "S²": 0.75, "highest_filled_level_eV": -4.61, "dipole_D": -4.06, "next_configuration_eV": 0.66, "starts_tried": 15}, {"distance_Å": 1.6, "screening": 0.000528, "electrons": "53 σ, 64 π, 28 δ, 8 φ", "spin": 1, "S²": 0.76, "highest_filled_level_eV": -4.48, "dipole_D": -3.84, "next_configuration_eV": 0.65, "starts_tried": 15}, {"distance_Å": 1.8, "screening": 0.000257, "electrons": "53 σ, 64 π, 28 δ, 8 φ", "spin": 1, "S²": 0.76, "highest_filled_level_eV": -4.27, "dipole_D": -3.51, "next_configuration_eV": 0.39, "starts_tried": 19}, {"distance_Å": 2.0, "screening": 0.000111, "electrons": "53 σ, 64 π, 28 δ, 8 φ", "spin": 1, "S²": 0.78, "highest_filled_level_eV": -4.02, "dipole_D": -3.67, "next_configuration_eV": 0.01, "starts_tried": 19}, {"distance_Å": 2.2, "screening": 2.25e-05, "electrons": "54 σ, 63 π, 28 δ, 8 φ", "spin": 1, "S²": 0.81, "highest_filled_level_eV": -4.18, "dipole_D": -2.26, "next_configuration_eV": 0.47, "starts_tried": 15}, {"distance_Å": 2.4, "screening": -2.7e-05, "electrons": "54 σ, 63 π, 28 δ, 8 φ", "spin": 1, "S²": 0.82, "highest_filled_level_eV": -3.87, "dipole_D": -2.94, "spin_in_other_methods": {"Hartree–Fock": 3}, "next_configuration_eV": 0.28, "starts_tried": 17}, {"distance_Å": 2.6, "screening": -5.31e-05, "electrons": "55 σ, 62 π, 28 δ, 8 φ", "spin": 3, "S²": 3.83, "highest_filled_level_eV": -3.83, "dipole_D": -2.18, "spin_in_other_methods": {"LDA": 1}, "next_configuration_eV": 0.05, "starts_tried": 18}]}, "convergence_with_the_basis": [{"distance_Å": 0.6, "r²SCAN_eV": {"double_zeta": 2794.3, "triple_zeta": 2760.7, "quadruple_zeta": 2753.9}, "triple_over_quadruple_in_%": 0.2}, {"distance_Å": 1.0, "r²SCAN_eV": {"double_zeta": 337.2, "triple_zeta": 329.4, "quadruple_zeta": 327.0}, "triple_over_quadruple_in_%": 0.7}, {"distance_Å": 1.6, "r²SCAN_eV": {"double_zeta": 27.86, "triple_zeta": 27.64, "quadruple_zeta": 27.49}, "triple_over_quadruple_in_%": 0.5}, {"distance_Å": 2.0, "r²SCAN_eV": {"double_zeta": 4.708, "triple_zeta": 4.649, "quadruple_zeta": 4.629}, "triple_over_quadruple_in_%": 0.4}], "against_VASP": {"about": "How close VASP's PAW files can come. These are other runs than those above: r²SCAN without spin and with Fermi smearing of 0.3 eV, for the pair and its atoms, so that both codes treat spin and occupations alike. The values are free energies. VASP had its PBE-made files, a cubic box of 11 Å and the stated cutoff. Its error is against PySCF with all electrons, and includes those of its frozen cores, its overlapping spheres, its cutoff and its box, and that of PySCF's basis. The box's reached 3.5% in tests with Cs, at 3 eV. VASP's error is given as a percentage only where the all-electron repulsion is over 3 eV. A null is a run that didn't converge or finish, as VASP's may not where its spheres overlap far.", "values": [{"distance_Å": 1.2, "all_electrons_eV": 138.8, "VASP_eV": {"Lu_3 and Pb at 400 eV": 26.38, "Lu and Pb_d at 400 eV": 102.3, "Lu and Pb_sv_GW at 900 eV": 218.1}, "error_in_%": {"Lu_3 and Pb at 400 eV": -81.0, "Lu and Pb_d at 400 eV": -26.3, "Lu and Pb_sv_GW at 900 eV": 57.1}}, {"distance_Å": 1.3, "all_electrons_eV": 92.42, "VASP_eV": {"Lu_3 and Pb at 400 eV": 19.67, "Lu and Pb_d at 400 eV": 72.13, "Lu and Pb_sv_GW at 900 eV": 137.3}, "error_in_%": {"Lu_3 and Pb at 400 eV": -78.7, "Lu and Pb_d at 400 eV": -22.0, "Lu and Pb_sv_GW at 900 eV": 48.5}}, {"distance_Å": 1.4, "all_electrons_eV": 61.92, "VASP_eV": {"Lu_3 and Pb at 400 eV": 15.53, "Lu and Pb_d at 400 eV": 52.37, "Lu and Pb_sv_GW at 900 eV": 85.44}, "error_in_%": {"Lu_3 and Pb at 400 eV": -74.9, "Lu and Pb_d at 400 eV": -15.4, "Lu and Pb_sv_GW at 900 eV": 38.0}}, {"distance_Å": 1.5, "all_electrons_eV": 41.51, "VASP_eV": {"Lu_3 and Pb at 400 eV": 12.81, "Lu and Pb_d at 400 eV": 37.9, "Lu and Pb_sv_GW at 900 eV": 53.09}, "error_in_%": {"Lu_3 and Pb at 400 eV": -69.1, "Lu and Pb_d at 400 eV": -8.7, "Lu and Pb_sv_GW at 900 eV": 27.9}}, {"distance_Å": 1.6, "all_electrons_eV": 27.74, "VASP_eV": {"Lu_3 and Pb at 400 eV": 10.73, "Lu and Pb_d at 400 eV": 26.96, "Lu and Pb_sv_GW at 900 eV": 33.13}, "error_in_%": {"Lu_3 and Pb at 400 eV": -61.3, "Lu and Pb_d at 400 eV": -2.8, "Lu and Pb_sv_GW at 900 eV": 19.5}}, {"distance_Å": 1.8, "all_electrons_eV": 11.98, "VASP_eV": {"Lu_3 and Pb at 400 eV": 7.01, "Lu and Pb_d at 400 eV": 12.57, "Lu and Pb_sv_GW at 900 eV": 13.12}, "error_in_%": {"Lu_3 and Pb at 400 eV": -41.5, "Lu and Pb_d at 400 eV": 4.9, "Lu and Pb_sv_GW at 900 eV": 9.5}}, {"distance_Å": 2.0, "all_electrons_eV": 4.486, "VASP_eV": {"Lu_3 and Pb at 400 eV": 3.469, "Lu and Pb_d at 400 eV": 4.829, "Lu and Pb_sv_GW at 900 eV": 4.797}, "error_in_%": {"Lu_3 and Pb at 400 eV": -22.7, "Lu and Pb_d at 400 eV": 7.6, "Lu and Pb_sv_GW at 900 eV": 6.9}}, {"distance_Å": 2.2, "all_electrons_eV": 0.809, "VASP_eV": {"Lu_3 and Pb at 400 eV": 0.712, "Lu and Pb_d at 400 eV": 0.947, "Lu and Pb_sv_GW at 900 eV": 0.935}}, {"distance_Å": 2.4, "all_electrons_eV": -0.97, "VASP_eV": {"Lu_3 and Pb at 400 eV": -0.947, "Lu and Pb_d at 400 eV": -0.892, "Lu and Pb_sv_GW at 900 eV": -0.897}}]}, "run_times": ["a free atom's levels in PySCF, in r²SCAN and then Hartree–Fock, to choose its frozen core, 2 runs (1 atoms): 9 to 18 s each on 16 vCPUs (AMD EPYC).", "all-electron runs of a free atom in PySCF: a search of its configurations in r²SCAN, and then LDA, PBE0, ωB97M-V, Hartree–Fock, MP2 and CCSD(T), 2 runs (1 atoms): 84 to 147 s each on 16 vCPUs (AMD EPYC).", "all-electron runs of the pair at each distance in PySCF: a search of its configurations in r²SCAN, and then LDA, PBE0, ωB97M-V, Hartree–Fock, MP2 and CCSD(T) (2 atoms): 21,156 s on 32 vCPUs (AMD EPYC).", "a search of the pair's configurations, in all-electron Hartree–Fock in PySCF (2 atoms): 8,616 s on 32 vCPUs (AMD EPYC).", "all-electron runs of a free atom in PySCF, from each high-spin filling of its s and d orbitals: r²SCAN, LDA, PBE0, ωB97M-V, Hartree–Fock, MP2 and CCSD(T) (1 atoms): 289 s on 16 vCPUs (Intel Xeon).", "all-electron r²SCAN single points without spin in PySCF, of the pair and its atoms (2 atoms): 793 s on 16 vCPUs (Intel Xeon)."]}